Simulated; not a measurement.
{"formula": "PtIn8O8", "space_group": "Fm-3m", "property": "lattice thermal conductivity", "of": {"temperature_K": 600}, "method": {"name": "the phonons' Boltzmann equation with three-phonon, four-phonon and isotope scattering, and wave-like tunnelling between branches, on forces from r²SCAN", "program": "The DFT code, phono3py 4.13 and FourPhonon 1.3, with our own scripts for the force constants", "known_error": "In our test of r²SCAN near 300 K on 7 crystals with such strongly damped phonons, it was typically a factor of 1.4 from the measured value, and mostly too low."}, "notes": ["The crystal is taken as perfectly ordered, and any mixing of its elements on one kind of site, as in a solid solution, would usually lower the conductivity, and greatly if their masses differ widely.", "The conductivity is a mean over directions, for the perfect lattice as it is at 0 K, whether or not that survives to this temperature.", "The force constants were fitted to the forces in 38 randomly displaced supercells, with Born charges found by perturbation theory with r²SCAN.", "The strongest bonds set the cubic forces' share, which says little of a loosely held atom.", "The carriers' medians are weighted by the heat that each mode carries, and that of the free path needn't be the product of the other two. These medians follow whichever modes still carry the heat, so more scattering can raise them.", "Branches are counted from the lowest at each wavevector.", "The phonons' mesh has 343 wavevectors, and a listed mode's share of the heat is that of all its equivalent wavevectors together. The modes nearest Γ also stand for the longer waves that the mesh misses, so their shares, and those of the lowest frequencies, depend on the mesh.", "Tunnelling between branches is in the conductivity, and is left out of the shares of the heat and of the medians.", "An element's sites are numbered in the order in which the structure lists them.", "Wavevectors q are in the reciprocal axes of the conventional cell.", "The values leave out spin–orbit coupling.", "The remaining notes are on the crystal's structure and ground state.", "The gap of an oxide of Zn, Cd, In or tetravalent Sn in r²SCAN is often half the real one."], "caution": "Some of these results are doubtful; see the notes after them.", "structure": {"cell": {"a": 10.257}, "sites": [["Pt", "4a", 0, 0, 0], ["In", "8c", 0.25, 0.25, 0.25], ["In", "24e", 0.2559, 0, 0], ["O", "32f", 0.3662, 0.3662, 0.3662]], "relaxed_in": "r²SCAN", "starting_structure": "a guess, made by putting other elements into another crystal's structure, and relaxing or resizing it with learned potentials"}, "values": {"conductivity_W_per_m_K": 5.6, "isotopically_pure_conductivity_W_per_m_K": 5.6, "conductivity_in_100_nm_grains_W_per_m_K": 3.4, "frequency_below_which_heat_is_carried_in_100_nm_grains_cm-1": {"50%": 58, "90%": 133}, "percent_of_heat_by_the_lowest_three_branches_in_100_nm_grains": 71, "lattice_thermal_diffusivity_mm2_per_s": 2.2, "isochoric_heat_capacity_MJ_per_m3_K": 2.49, "heat_carriers": {"median_free_path_nm": 58, "median_speed_km_per_s": 2.8, "median_lifetime_ps": 19, "percent_of_heat_capacity_that_carries_half_the_heat": 0.54}, "frequency_below_which_heat_is_carried_cm-1": {"50%": 44, "90%": 108}, "percent_of_heat_by_frequency_cm-1": {"0 to 20": 6, "20 to 40": 39, "40 to 60": 24, "60 to 80": 15, "80 to 100": 5, "100 to 120": 4, "120 to 140": 3, "140 to 160": 2, "over 160": 4}, "percent_of_heat_by_branch": {"1": 30, "2": 28, "3": 25, "4": 1, "5": 0, "6": 2, "7 to 51": 15}, "modes_that_carry_the_most_heat": [{"branch": 3, "at": "q = (1/7, 1/7, 1/7)", "equivalent_wavevectors": 8, "frequency_cm-1": 39, "speed_km_per_s": 4.7, "lifetime_ps": 39, "percent_of_heat": 11.3}, {"branch": 1, "at": "q = (1/7, 1/7, 1/7)", "equivalent_wavevectors": 8, "frequency_cm-1": 23, "speed_km_per_s": 2.8, "lifetime_ps": 82, "percent_of_heat": 8.2}, {"branch": 2, "at": "q = (1/7, 1/7, 1/7)", "equivalent_wavevectors": 8, "frequency_cm-1": 23, "speed_km_per_s": 2.8, "lifetime_ps": 82, "percent_of_heat": 8.2}, {"branch": 3, "at": "q = (2/7, 0, 0)", "equivalent_wavevectors": 6, "frequency_cm-1": 51, "speed_km_per_s": 5.3, "lifetime_ps": 19, "percent_of_heat": 4.8}, {"branch": 2, "at": "q = (3/7, 1/7, 1/7)", "equivalent_wavevectors": 24, "frequency_cm-1": 39, "speed_km_per_s": 2.8, "lifetime_ps": 21, "percent_of_heat": 4.7}, {"branch": 3, "at": "q = (2/7, 2/7, 0)", "equivalent_wavevectors": 12, "frequency_cm-1": 64, "speed_km_per_s": 4.3, "lifetime_ps": 15, "percent_of_heat": 4.2}, {"branch": 1, "at": "q = (3/7, 1/7, 1/7)", "equivalent_wavevectors": 24, "frequency_cm-1": 35, "speed_km_per_s": 2.3, "lifetime_ps": 23, "percent_of_heat": 3.3}, {"branch": 1, "at": "q = (2/7, 0, 0)", "equivalent_wavevectors": 6, "frequency_cm-1": 20, "speed_km_per_s": 2.1, "lifetime_ps": 74, "percent_of_heat": 2.9}], "heat_capacity_weighted_anharmonic_linewidth_percent_of_frequency": 4.1, "cubic_forces_at_classical_thermal_displacements_percent_of_harmonic": 25, "four_phonon_percent_of_heat_carrying_phonons_scattering": 9, "tunnelling_percent_of_conductivity": 9}, "ground_state": {"method": "r²SCAN", "program": "dft", "energy_above_hull_meV_per_atom": 0, "magnetic_order": "none"}, "notes_on_the_results": {"notes": ["The conductivity would be 9% higher without four-phonon scattering, and unchanged in the relaxation-time approximation.", "Our own correction for the longest sound waves, which phono3py's mesh samples poorly, gives 17% of the conductivity.", "The grains' walls are taken to scatter every phonon. The conductivity in grains includes 0.45 W/(m K) of tunnelling, which was calculated again with the walls' scattering added to the modes' widths.", "Tunnelling isn't calculated again for the mean values without four-phonon scattering and with one isotope of each element, but is held at 0.49 W/(m K).", "By the fitted force constants, the lowest optical mode at Γ is 75 cm⁻¹, with 91% of its kinetic energy on In (91% on In2); and the lowest mode of the waves that double the cell, at X, is 54 cm⁻¹, moving the atoms mostly across the wavevector, with 73% of its kinetic energy on In (58% on In2 and 14% on In1) and 20% on Pt. A mode can be low because its atoms are heavy, so these shares needn't show which atom is held most loosely.", "At 600 K its phonons are strongly damped. Heat then also shifts their frequencies, which is left out, and can change the value by a third or more.", "A separate calculation of its harmonic spectrum, by frozen waves, found no imaginary mode at its own wavevectors."]}, "run_times": {"this_property": ["Drawing of randomly displaced supercells: 1 s on 4 vCPUs (Intel Xeon).", "r²SCAN single point, 42 runs: from 12 s (51 atoms, 9 k-points) to 37 s (85 atoms, 12 k-points) on 16 vCPUs (AMD EPYC), summing to 16 min.", "r²SCAN DFPT permittivity and Born charges with their ground state (17 atoms, 5×5×5 k-mesh, further k-points of its own for the field's response): 79 s on 16 vCPUs (AMD EPYC).", "phono3py and FourPhonon, phonon Boltzmann transport with three-phonon scattering and randomly sampled four-phonon processes, after a fit of force constants to given forces (17 atoms, 343 three-phonon q-points): 44 s on 16 vCPUs (AMD EPYC).", "Together these used 4.8 vCPU-hours."]}}